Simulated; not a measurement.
{"film": "organosilicate glass (SiCOH) with two methyl groups to three Si", "gas": "H₂S", "bond": "Si–CH₃", "reaction": "Si–CH₃ + H₂S → Si–SH + CH₄", "method": "Plane-wave PAW DFT in VASP 6.6.1, at Γ, in fixed periodic cells with one molecule and no spin. The learned potential PET-MAD, with D3(BJ), proposed paths from each bond's roomiest sides, chose the bonds that DFT repeats, and chose the optimiser's steps. r²SCAN+rVV10 converged every minimum and saddle on its own forces at 400 eV, and relaxed down both sides of each saddle. Vibrations, and the energies that an outcome or a doubt quotes, are also at those settings. The other energies are single points at those structures, at 600 eV and with harder PAW datasets for most non-metals, in r²SCAN+rVV10, r²SCAN, rev-vdW-DF2 and PBE0-D3(BJ), of which the last three may prefer other structures. The top and the products were also tried as a triplet and with opposed spins, in r²SCAN+rVV10.", "cells": "The film is modelled by 5 periodic cells, with no surface, which were chosen from 12 for a low energy and a wide gap. Each was built from chosen groups, with no dangling bond, by Wooten, Winer and Weaire's bond switching on our own rough springs, at a chosen 1.45 g/cm³, so its chemistry is assumed, and a deposited film has more defects. The learned potential PET-MAD-S 1.6 then relaxed each, with or without a brief anneal, and kept whichever of 50 or more local disturbances lowered it, and r²SCAN+rVV10 relaxed it to zero stress. This record uses 3 of them, with their atoms relaxed again in VASP.", "atoms_in_a_cell": {"Si": 27, "C": 18, "O": 45, "H": 54}, "check_against_measurements": "These reactions missed our check against the literature, which is thin, and covers only H₂O and H₂ at Si–O, Ge–O, Si–Si and Si–N. With zero-point energies, r²SCAN+rVV10's lowest energies of reaction were 0.5 to 1.6 eV under four measured enthalpies, in silica, a sodium silicate and amorphous silicon, with one sign right. That mean error of 1.1 eV, or 530% of their size, misses both our first mark of 35% and the looser 0.3 eV that replaced it. Looking afterwards, we found each measured value between our lowest and typical ones, so these quickly made cells' most strained bonds are probably weaker than those that such measurements see. Only two of three measured orders were right, as H₂ came out harder to free from silicon than from its nitride. Two barriers met their mark of 25% on average, which says little: H₂'s release from silicon was 36% too high, and SiO₂'s typical barrier for H₂O matched a value that a model only extrapolates from the growth of cracks.", "known_errors": "In 14 such reactions of small molecules, all four functionals put the top too low against CCSD(T), by 0.16 to 0.23 eV on average (12 to 18%). So their agreement doesn't bound the error, and a rate may be 10³ to 10⁴ times too high at 25 °C, though tunnelling would raise the true one. Their energies of reaction were 0.03 to 0.05 eV off (4 to 8%). At 26 bonds in films, none of them a sulphide or selenide, our second DFT code agreed in r²SCAN+rVV10 to about 0.01 eV (1 to 2%). So did a 2×2×2 mesh, but for In₂O₃ and silicon's Si–Si, where it was 0.05 to 0.08 eV higher (3 to 13%). The search can miss the molecule's lowest pose near a bond, which leaves a barrier too low. The rest is by the learned potential. In a cell twice as wide, tops moved by 0.05 eV on average (3%) and products by 0.08 eV (13%), mostly down. The choice of random bonds leaves a typical value unsure by about 0.2 eV (11% of a top, and 27% of an energy of reaction), and a lowest value depends on these cells' few most strained bonds. In eight cases of silicon's compounds with no metal, a search with twice the effort moved no lowest or median top or energy of reaction by over 0.07 eV (7% of their mean size).", "definitions": "The molecule H–Y splits across one of the film's bonds M–X, to give M–Y and X–H. Here M is Si, X is C, and Y is the molecule's S. Energies over the free gas include the strain of making room in a cell of fixed volume, which a surface would spare, and which can outweigh the bonds' own energies in a dense film or for a large molecule. The molecule reacts alone, inside the film. A second molecule, a surface, a charge or a radical can lower the barrier greatly. Other reactions, as where H goes to an atom that isn't bonded to M, weren't searched, and may be easier or end lower. These products too may lie lower once they have moved further apart. The top is the path's highest saddle, and the barrier counts from the lowest minimum found before it, which is usually the intact molecule near the bond or bound to M. Its way through the film to that minimum isn't included, and may be the slower step. The potential also proposed other forms of the molecule and of the products near the path's two ends, and the ways between those and the path weren't followed. The energy of reaction is that of the products' lowest form found, with the molecule that leaves taken to the gas. Where the film relaxed lower once the gas was taken away, energies count from that. Rates are for one bond, by harmonic transition-state theory, with no tunnelling or back reaction. Only the molecule, M, X and X's own H vibrate, none more softly than 60 cm⁻¹. A prefactor goes with the barrier as given, and so holds the zero-point term. The rate at 1 bar is the rate once there times the chance that a molecule is there, in equilibrium with an ideal gas, and free energies have each gas at 1 bar. The film needn't last at these temperatures.", "search": "The cells have 54 such bonds. The potential searched 24 at random, and 24 more whose tops or products were their cell's lowest in a quicker look at the rest. At the random ones it found a saddle at 24. Those counts aren't DFT's.", "summary_eV": {"the lowest top over the free gas": {"r²SCAN+rVV10": 1.97, "r²SCAN": 2.27, "rev-vdW-DF2": 1.97, "PBE0-D3(BJ)": 2.04}, "the barrier at the bond with the lowest top": {"r²SCAN+rVV10": 2.17, "r²SCAN": 2.18, "rev-vdW-DF2": 2.08, "PBE0-D3(BJ)": 2.24}, "the lowest energy of reaction": {"r²SCAN+rVV10": -0.73, "r²SCAN": -0.69, "rev-vdW-DF2": -0.69, "PBE0-D3(BJ)": -0.74}, "a typical top over the free gas": {"r²SCAN+rVV10": 2.23, "r²SCAN": 2.53, "rev-vdW-DF2": 2.25, "PBE0-D3(BJ)": 2.29, "note": "It's over 3 bonds."}, "a typical barrier": {"r²SCAN+rVV10": 2.52, "r²SCAN": 2.54, "rev-vdW-DF2": 2.47, "PBE0-D3(BJ)": 2.58, "note": "It's over 3 bonds."}, "a typical energy of reaction": {"r²SCAN+rVV10": -0.67, "r²SCAN": -0.63, "rev-vdW-DF2": -0.62, "PBE0-D3(BJ)": -0.67, "note": "It's over 3 bonds."}}, "methods_agree_on": {"the sign of the lowest energy of reaction": true, "the sign of a typical energy of reaction": true, "the order of the bonds' tops": true, "the order of their energies of reaction": true}, "bonds": [{"cell": 1, "atoms_M_and_X": [18, 34], "chosen_for": "being typical", "outcome": "The path has one saddle. The barrier counts from another minimum of the molecule's, which lies 0.03 eV under the path's start.", "over_the_free_gas_and_the_bare_film_eV": {"before the top": {"r²SCAN+rVV10": -0.31, "r²SCAN": -0.04, "rev-vdW-DF2": -0.26, "PBE0-D3(BJ)": -0.32}, "top": {"r²SCAN+rVV10": 2.3, "r²SCAN": 2.6, "rev-vdW-DF2": 2.31, "PBE0-D3(BJ)": 2.35}, "products": {"r²SCAN+rVV10": -0.67, "r²SCAN": -0.63, "rev-vdW-DF2": -0.63, "PBE0-D3(BJ)": -0.68}}, "barrier_eV": {"r²SCAN+rVV10": 2.61, "r²SCAN": 2.64, "rev-vdW-DF2": 2.56, "PBE0-D3(BJ)": 2.67}, "r²SCAN+rVV10": {"zero-point_energies_to_add_eV": {"before the top": 0.06, "top": 0.05, "products": 0.07}, "top's_imaginary_wavenumber_with_the_rest_of_the_film_held_per_cm": 377, "bare_film": {"M's_neighbours_Å": "O 1.62, O 1.63, O 1.63, C 1.85", "X's_neighbours_Å": "H 1.09, H 1.09, H 1.10, Si 1.85", "angles_at_X_from_M_degrees": [108, 112, 113], "distances_Å": {"M–X": 1.85}, "Bader_charges": {"M": 3.15, "X": -0.79}, "gap_at_Γ_eV": {"r²SCAN+rVV10": 6.13, "PBE0-D3(BJ)": 7.91}}, "before the top": {"distances_Å": {"M–X": 1.85, "M–Y": 4.16, "Y–H": 1.34, "X–H": 2.78}, "Bader_charges": {"M": 3.15, "X": -0.78, "Y": 0.04, "H": -0.04}, "Y's_neighbours_Å": "H 1.34, H 1.35", "gap_at_Γ_eV": {"r²SCAN+rVV10": 5.09, "PBE0-D3(BJ)": 6.75}}, "top": {"distances_Å": {"M–X": 2.21, "M–Y": 2.63, "Y–H": 1.91, "X–H": 1.22}, "Bader_charges": {"M": 3.14, "X": -0.52, "Y": -0.53, "H": 0.07}, "gap_at_Γ_eV": {"r²SCAN+rVV10": 4.18, "PBE0-D3(BJ)": 5.74}}, "products": {"distances_Å": {"M–Y": 2.12}, "Bader_charges": {"M": 3.14, "Y": -0.72}, "Y's_neighbours_Å": "H 1.35, Si 2.12", "gap_at_Γ_eV": {"r²SCAN+rVV10": 5.1, "PBE0-D3(BJ)": 6.73}}, "atoms_about_M_at_the_top_Å": "Si(M) 0.00 0.00 0.00; O 1.57 -0.27 0.21; O -1.07 -0.33 1.15; O -0.12 1.64 -0.04; H(H) -0.34 -0.90 -1.48; C(X) -0.54 0.10 -2.14; H 0.31 0.74 -2.34; H -1.47 0.65 -2.02; S(Y) 0.03 -2.56 -0.61; Si 2.49 -0.43 1.55; H -2.65 1.45 -0.62; H -0.65 -0.60 -2.98; H -1.29 -2.77 -0.77; H -1.36 -3.39 1.77; H -1.02 -5.13 -1.35", "rates": {"25 °C": {"log10_prefactor_per_s": 12.0, "log10_rate_once_there_per_s": -32.1, "log10_rate_at_1_bar_per_s": -35.2, "its_range_over_the_methods": [-40.2, -35.2], "free_energy_of_reaction_eV": -0.53}, "400 °C": {"log10_prefactor_per_s": 11.8, "log10_rate_once_there_per_s": -7.8, "log10_rate_at_1_bar_per_s": -13.0, "its_range_over_the_methods": [-15.3, -13.0], "free_energy_of_reaction_eV": -0.44}, "900 °C": {"log10_prefactor_per_s": 11.7, "log10_rate_once_there_per_s": 0.5, "log10_rate_at_1_bar_per_s": -5.3, "its_range_over_the_methods": [-6.6, -5.3], "free_energy_of_reaction_eV": -0.3}}}}, {"cell": 2, "atoms_M_and_X": [23, 31], "chosen_for": "a low top", "outcome": "The path has one saddle. The barrier counts from another minimum of the molecule's, which lies 0.03 eV under the path's start.", "over_the_free_gas_and_the_bare_film_eV": {"before the top": {"r²SCAN+rVV10": -0.26, "r²SCAN": 0.01, "rev-vdW-DF2": -0.23, "PBE0-D3(BJ)": -0.27}, "top": {"r²SCAN+rVV10": 2.02, "r²SCAN": 2.29, "rev-vdW-DF2": 2.02, "PBE0-D3(BJ)": 2.06}, "products": {"r²SCAN+rVV10": -0.73, "r²SCAN": -0.69, "rev-vdW-DF2": -0.69, "PBE0-D3(BJ)": -0.74}}, "barrier_eV": {"r²SCAN+rVV10": 2.28, "r²SCAN": 2.28, "rev-vdW-DF2": 2.25, "PBE0-D3(BJ)": 2.33}, "r²SCAN+rVV10": {"zero-point_energies_to_add_eV": {"before the top": 0.06, "top": 0.02, "products": 0.07}, "top's_imaginary_wavenumber_with_the_rest_of_the_film_held_per_cm": 528, "bare_film": {"M's_neighbours_Å": "O 1.62, O 1.62, O 1.63, C 1.84", "X's_neighbours_Å": "H 1.09, H 1.10, H 1.10, Si 1.84", "angles_at_X_from_M_degrees": [109, 112, 112], "distances_Å": {"M–X": 1.84}, "Bader_charges": {"M": 3.16, "X": -0.72}, "gap_at_Γ_eV": {"r²SCAN+rVV10": 6.23, "PBE0-D3(BJ)": 7.97}}, "before the top": {"distances_Å": {"M–X": 1.84, "M–Y": 4.45, "Y–H": 1.34, "X–H": 4.48}, "Bader_charges": {"M": 3.16, "X": -0.77, "Y": 0.11, "H": -0.04}, "Y's_neighbours_Å": "H 1.34, H 1.34", "gap_at_Γ_eV": {"r²SCAN+rVV10": 4.78, "PBE0-D3(BJ)": 6.4}}, "top": {"distances_Å": {"M–X": 2.19, "M–Y": 2.7, "Y–H": 1.87, "X–H": 1.26}, "Bader_charges": {"M": 3.15, "X": -0.54, "Y": -0.48, "H": 0.1}, "gap_at_Γ_eV": {"r²SCAN+rVV10": 4.29, "PBE0-D3(BJ)": 5.83}}, "products": {"distances_Å": {"M–Y": 2.13}, "Bader_charges": {"M": 3.14, "Y": -0.67}, "Y's_neighbours_Å": "H 1.35, Si 2.13", "gap_at_Γ_eV": {"r²SCAN+rVV10": 5.32, "PBE0-D3(BJ)": 6.92}}, "atoms_about_M_at_the_top_Å": "Si(M) 0.00 0.00 0.00; O -1.33 0.88 -0.06; O 0.52 -0.82 -1.28; O 1.21 1.07 0.17; H(H) -0.36 -1.14 1.32; C(X) 0.48 -0.56 2.06; H 0.21 0.43 2.45; H 1.55 -0.68 1.90; S(Y) -1.66 -2.10 0.37; H 0.15 -1.31 2.79; H -0.69 -3.01 0.20; H -3.93 -0.56 1.23; H -4.43 -2.98 0.82", "rates": {"25 °C": {"log10_prefactor_per_s": 12.6, "log10_rate_once_there_per_s": -26.0, "log10_rate_at_1_bar_per_s": -29.5, "its_range_over_the_methods": [-34.1, -29.5], "free_energy_of_reaction_eV": -0.61}, "400 °C": {"log10_prefactor_per_s": 12.0, "log10_rate_once_there_per_s": -5.0, "log10_rate_at_1_bar_per_s": -10.3, "its_range_over_the_methods": [-12.3, -10.3], "free_energy_of_reaction_eV": -0.56}, "900 °C": {"log10_prefactor_per_s": 11.9, "log10_rate_once_there_per_s": 2.1, "log10_rate_at_1_bar_per_s": -3.5, "its_range_over_the_methods": [-4.7, -3.5], "free_energy_of_reaction_eV": -0.47}}}}, {"cell": 3, "atoms_M_and_X": [5, 28], "chosen_for": "being typical", "outcome": "The path has one saddle.", "over_the_free_gas_and_the_bare_film_eV": {"before the top": {"r²SCAN+rVV10": -0.42, "r²SCAN": -0.14, "rev-vdW-DF2": -0.35, "PBE0-D3(BJ)": -0.42}, "top": {"r²SCAN+rVV10": 2.17, "r²SCAN": 2.46, "rev-vdW-DF2": 2.17, "PBE0-D3(BJ)": 2.24}, "products": {"r²SCAN+rVV10": -0.67, "r²SCAN": -0.63, "rev-vdW-DF2": -0.63, "PBE0-D3(BJ)": -0.67}}, "barrier_eV": {"r²SCAN+rVV10": 2.59, "r²SCAN": 2.6, "rev-vdW-DF2": 2.52, "PBE0-D3(BJ)": 2.66}, "r²SCAN+rVV10": {"zero-point_energies_to_add_eV": {"before the top": 0.06, "top": 0.01, "products": 0.08}, "top's_imaginary_wavenumber_with_the_rest_of_the_film_held_per_cm": 669, "bare_film": {"M's_neighbours_Å": "O 1.62, O 1.63, O 1.64, C 1.83", "X's_neighbours_Å": "H 1.09, H 1.09, H 1.10, Si 1.83", "angles_at_X_from_M_degrees": [109, 110, 113], "distances_Å": {"M–X": 1.83}, "Bader_charges": {"M": 3.15, "X": -0.7}, "gap_at_Γ_eV": {"r²SCAN+rVV10": 6.12, "PBE0-D3(BJ)": 7.88}}, "before the top": {"distances_Å": {"M–X": 1.83, "M–Y": 3.84, "Y–H": 1.34, "X–H": 4.04}, "Bader_charges": {"M": 3.15, "X": -0.74, "Y": 0.02, "H": 0.0}, "Y's_neighbours_Å": "H 1.34, H 1.34", "gap_at_Γ_eV": {"r²SCAN+rVV10": 4.87, "PBE0-D3(BJ)": 6.51}}, "top": {"distances_Å": {"M–X": 2.12, "M–Y": 2.5, "Y–H": 1.83, "X–H": 1.28}, "Bader_charges": {"M": 3.14, "X": -0.59, "Y": -0.47, "H": 0.15}, "other_bonds_changed": {"made": {"Si(M)–H(H)": 1}}, "gap_at_Γ_eV": {"r²SCAN+rVV10": 4.49, "PBE0-D3(BJ)": 6.06}}, "products": {"distances_Å": {"M–Y": 2.1}, "Bader_charges": {"M": 3.14, "Y": -0.72}, "Y's_neighbours_Å": "H 1.35, Si 2.10", "gap_at_Γ_eV": {"r²SCAN+rVV10": 5.37, "PBE0-D3(BJ)": 7.01}}, "atoms_about_M_at_the_top_Å": "Si(M) 0.00 0.00 0.00; O -0.74 1.42 0.33; O -0.44 -1.04 -1.19; O 1.40 0.58 -0.69; H(H) 0.02 -0.85 1.54; C(X) 1.30 -0.90 1.43; H 1.74 -1.55 0.67; S(Y) -1.81 -0.94 1.45; H 1.92 -0.03 1.63; Si -1.40 -0.84 -2.48; H -1.65 -2.24 1.12; H 1.18 -1.47 2.36; H -0.96 -2.27 3.90", "rates": {"25 °C": {"log10_prefactor_per_s": 12.2, "log10_rate_once_there_per_s": -31.6, "log10_rate_at_1_bar_per_s": -32.4, "its_range_over_the_methods": [-37.3, -32.4], "free_energy_of_reaction_eV": -0.51}, "400 °C": {"log10_prefactor_per_s": 11.6, "log10_rate_once_there_per_s": -7.8, "log10_rate_at_1_bar_per_s": -11.8, "its_range_over_the_methods": [-14.0, -11.8], "free_energy_of_reaction_eV": -0.4}, "900 °C": {"log10_prefactor_per_s": 11.4, "log10_rate_once_there_per_s": 0.3, "log10_rate_at_1_bar_per_s": -4.6, "its_range_over_the_methods": [-5.8, -4.6], "free_energy_of_reaction_eV": -0.25}}}}, {"cell": 3, "atoms_M_and_X": [6, 33], "chosen_for": "low products", "outcome": "The path has one saddle. The barrier counts from another minimum of the molecule's, which lies 0.66 eV under the path's start.", "over_the_free_gas_and_the_bare_film_eV": {"before the top": {"r²SCAN+rVV10": -0.37, "r²SCAN": -0.13, "rev-vdW-DF2": -0.33, "PBE0-D3(BJ)": -0.4}, "top": {"r²SCAN+rVV10": 2.48, "r²SCAN": 2.79, "rev-vdW-DF2": 2.53, "PBE0-D3(BJ)": 2.56}, "products": {"r²SCAN+rVV10": -0.73, "r²SCAN": -0.69, "rev-vdW-DF2": -0.66, "PBE0-D3(BJ)": -0.74}}, "barrier_eV": {"r²SCAN+rVV10": 2.85, "r²SCAN": 2.92, "rev-vdW-DF2": 2.86, "PBE0-D3(BJ)": 2.96}, "r²SCAN+rVV10": {"zero-point_energies_to_add_eV": {"before the top": 0.04, "top": 0.02, "products": 0.08}, "top's_imaginary_wavenumber_with_the_rest_of_the_film_held_per_cm": 622, "bare_film": {"M's_neighbours_Å": "O 1.61, O 1.63, O 1.63, C 1.84", "X's_neighbours_Å": "H 1.09, H 1.10, H 1.10, Si 1.84", "angles_at_X_from_M_degrees": [110, 111, 111], "distances_Å": {"M–X": 1.84}, "Bader_charges": {"M": 3.16, "X": -0.77}, "gap_at_Γ_eV": {"r²SCAN+rVV10": 6.12, "PBE0-D3(BJ)": 7.88}}, "before the top": {"distances_Å": {"M–X": 1.84, "M–Y": 5.97, "Y–H": 1.34, "X–H": 3.69}, "Bader_charges": {"M": 3.16, "X": -0.77, "Y": 0.04, "H": -0.04}, "Y's_neighbours_Å": "H 1.34, H 1.35", "gap_at_Γ_eV": {"r²SCAN+rVV10": 5.22, "PBE0-D3(BJ)": 6.9}}, "top": {"distances_Å": {"M–X": 2.14, "M–Y": 2.51, "Y–H": 1.84, "X–H": 1.27}, "Bader_charges": {"M": 3.15, "X": -0.6, "Y": -0.49, "H": 0.16}, "gap_at_Γ_eV": {"r²SCAN+rVV10": 4.45, "PBE0-D3(BJ)": 6.01}}, "products": {"distances_Å": {"M–Y": 2.12}, "Bader_charges": {"M": 3.14, "Y": -0.7}, "Y's_neighbours_Å": "H 1.35, Si 2.12", "gap_at_Γ_eV": {"r²SCAN+rVV10": 5.35, "PBE0-D3(BJ)": 6.98}}, "atoms_about_M_at_the_top_Å": "Si(M) 0.00 0.00 0.00; O 0.55 -0.57 -1.40; O -0.03 1.55 0.50; O 1.22 -0.57 0.95; H(H) -1.69 -0.54 0.08; C(X) -1.36 -1.24 1.10; H -1.12 -0.75 2.04; S(Y) -2.05 0.55 -1.35; H -0.85 -2.19 0.94; H -2.48 1.53 -0.56; H 2.19 1.97 -0.46; H -2.44 -1.44 1.11; H -1.93 -1.56 -3.13; H -1.38 -2.35 3.70; H -4.80 0.42 -0.83", "rates": {"25 °C": {"log10_prefactor_per_s": 11.3, "log10_rate_once_there_per_s": -36.8, "log10_rate_at_1_bar_per_s": -37.8, "its_range_over_the_methods": [-42.9, -37.8], "free_energy_of_reaction_eV": -0.59}, "400 °C": {"log10_prefactor_per_s": 10.9, "log10_rate_once_there_per_s": -10.4, "log10_rate_at_1_bar_per_s": -14.1, "its_range_over_the_methods": [-16.3, -14.1], "free_energy_of_reaction_eV": -0.52}, "900 °C": {"log10_prefactor_per_s": 10.8, "log10_rate_once_there_per_s": -1.5, "log10_rate_at_1_bar_per_s": -5.8, "its_range_over_the_methods": [-7.1, -5.8], "free_energy_of_reaction_eV": -0.4}}}}, {"cell": 3, "atoms_M_and_X": [10, 44], "chosen_for": "being typical", "outcome": "The path has one saddle. The barrier counts from another minimum of the molecule's, which lies 0.19 eV under the path's start.", "over_the_free_gas_and_the_bare_film_eV": {"before the top": {"r²SCAN+rVV10": -0.13, "r²SCAN": 0.16, "rev-vdW-DF2": -0.04, "PBE0-D3(BJ)": -0.13}, "top": {"r²SCAN+rVV10": 2.22, "r²SCAN": 2.54, "rev-vdW-DF2": 2.28, "PBE0-D3(BJ)": 2.29}, "products": {"r²SCAN+rVV10": -0.66, "r²SCAN": -0.62, "rev-vdW-DF2": -0.6, "PBE0-D3(BJ)": -0.67}}, "barrier_eV": {"r²SCAN+rVV10": 2.35, "r²SCAN": 2.38, "rev-vdW-DF2": 2.31, "PBE0-D3(BJ)": 2.42}, "r²SCAN+rVV10": {"zero-point_energies_to_add_eV": {"before the top": 0.08, "top": 0.01, "products": 0.07}, "top's_imaginary_wavenumber_with_the_rest_of_the_film_held_per_cm": 741, "bare_film": {"M's_neighbours_Å": "O 1.62, O 1.63, O 1.63, C 1.84", "X's_neighbours_Å": "H 1.09, H 1.09, H 1.10, Si 1.84", "angles_at_X_from_M_degrees": [111, 111, 111], "distances_Å": {"M–X": 1.84}, "Bader_charges": {"M": 3.16, "X": -0.76}, "gap_at_Γ_eV": {"r²SCAN+rVV10": 6.12, "PBE0-D3(BJ)": 7.88}}, "before the top": {"distances_Å": {"M–X": 1.83, "M–Y": 4.96, "Y–H": 1.34, "X–H": 4.51}, "Bader_charges": {"M": 3.16, "X": -0.77, "Y": 0.1, "H": -0.04}, "Y's_neighbours_Å": "H 1.34, H 1.34", "gap_at_Γ_eV": {"r²SCAN+rVV10": 5.01, "PBE0-D3(BJ)": 6.64}}, "top": {"distances_Å": {"M–X": 2.15, "M–Y": 2.48, "Y–H": 1.79, "X–H": 1.29}, "Bader_charges": {"M": 3.14, "X": -0.58, "Y": -0.47, "H": 0.17}, "gap_at_Γ_eV": {"r²SCAN+rVV10": 4.47, "PBE0-D3(BJ)": 6.02}}, "products": {"distances_Å": {"M–Y": 2.12}, "Bader_charges": {"M": 3.14, "Y": -0.68}, "Y's_neighbours_Å": "H 1.35, Si 2.12", "gap_at_Γ_eV": {"r²SCAN+rVV10": 5.33, "PBE0-D3(BJ)": 6.97}}, "atoms_about_M_at_the_top_Å": "Si(M) 0.00 0.00 0.00; O -0.36 0.57 1.46; O 1.39 0.36 -0.77; O 0.32 -1.58 0.38; H(H) -1.41 0.43 -0.98; C(X) -1.61 -0.83 -1.16; H -0.94 -1.51 -1.69; S(Y) -1.02 2.15 -0.71; H -2.15 -1.33 -0.36; H -0.62 2.20 -1.99; H -2.32 -0.43 -1.90; H -3.82 -2.29 -2.50", "rates": {"25 °C": {"log10_prefactor_per_s": 13.5, "log10_rate_once_there_per_s": -26.3, "log10_rate_at_1_bar_per_s": -33.0, "its_range_over_the_methods": [-38.2, -33.0], "free_energy_of_reaction_eV": -0.55}, "400 °C": {"log10_prefactor_per_s": 12.8, "log10_rate_once_there_per_s": -4.8, "log10_rate_at_1_bar_per_s": -11.9, "its_range_over_the_methods": [-14.2, -11.9], "free_energy_of_reaction_eV": -0.5}, "900 °C": {"log10_prefactor_per_s": 12.7, "log10_rate_once_there_per_s": 2.5, "log10_rate_at_1_bar_per_s": -4.4, "its_range_over_the_methods": [-5.8, -4.4], "free_energy_of_reaction_eV": -0.43}}}}, {"cell": 3, "atoms_M_and_X": [14, 36], "chosen_for": "a low top", "outcome": "The path has one saddle.", "over_the_free_gas_and_the_bare_film_eV": {"before the top": {"r²SCAN+rVV10": -0.2, "r²SCAN": 0.08, "rev-vdW-DF2": -0.11, "PBE0-D3(BJ)": -0.21}, "top": {"r²SCAN+rVV10": 1.97, "r²SCAN": 2.27, "rev-vdW-DF2": 1.97, "PBE0-D3(BJ)": 2.04}, "products": {"r²SCAN+rVV10": -0.65, "r²SCAN": -0.61, "rev-vdW-DF2": -0.62, "PBE0-D3(BJ)": -0.64}}, "barrier_eV": {"r²SCAN+rVV10": 2.17, "r²SCAN": 2.18, "rev-vdW-DF2": 2.08, "PBE0-D3(BJ)": 2.24}, "r²SCAN+rVV10": {"zero-point_energies_to_add_eV": {"before the top": 0.07, "top": 0.02, "products": 0.08}, "top's_imaginary_wavenumber_with_the_rest_of_the_film_held_per_cm": 589, "bare_film": {"M's_neighbours_Å": "O 1.62, O 1.63, O 1.64, C 1.83", "X's_neighbours_Å": "H 1.09, H 1.10, H 1.10, Si 1.83", "angles_at_X_from_M_degrees": [111, 111, 111], "distances_Å": {"M–X": 1.83}, "Bader_charges": {"M": 3.15, "X": -0.69}, "gap_at_Γ_eV": {"r²SCAN+rVV10": 6.12, "PBE0-D3(BJ)": 7.88}}, "before the top": {"distances_Å": {"M–X": 1.84, "M–Y": 3.86, "Y–H": 1.34, "X–H": 2.99}, "Bader_charges": {"M": 3.15, "X": -0.8, "Y": 0.09, "H": -0.05}, "Y's_neighbours_Å": "H 1.34, H 1.34", "gap_at_Γ_eV": {"r²SCAN+rVV10": 5.05, "PBE0-D3(BJ)": 6.67}}, "top": {"distances_Å": {"M–X": 2.14, "M–Y": 2.57, "Y–H": 1.82, "X–H": 1.27}, "Bader_charges": {"M": 3.14, "X": -0.61, "Y": -0.51, "H": 0.15}, "gap_at_Γ_eV": {"r²SCAN+rVV10": 4.31, "PBE0-D3(BJ)": 5.86}}, "products": {"distances_Å": {"M–Y": 2.11}, "Bader_charges": {"M": 3.13, "Y": -0.69}, "Y's_neighbours_Å": "H 1.35, Si 2.11", "gap_at_Γ_eV": {"r²SCAN+rVV10": 5.08, "PBE0-D3(BJ)": 6.69}}, "atoms_about_M_at_the_top_Å": "Si(M) 0.00 0.00 0.00; O -1.23 0.97 0.37; O 1.38 0.60 -0.56; O -0.59 -0.67 -1.41; H(H) 0.44 -1.01 1.39; C(X) -0.05 -2.00 0.77; H -1.10 -2.09 0.51; H 0.60 -2.49 0.04; S(Y) 0.95 0.45 2.35; Si 0.14 -1.25 -2.72; H -0.22 0.28 2.99; H 0.07 -2.48 1.75; H 2.82 2.43 1.42; H -0.86 2.46 3.59; H 1.71 -0.51 4.94", "rates": {"25 °C": {"log10_prefactor_per_s": 12.8, "log10_rate_once_there_per_s": -24.0, "log10_rate_at_1_bar_per_s": -29.1, "its_range_over_the_methods": [-34.1, -29.1], "free_energy_of_reaction_eV": -0.5}, "400 °C": {"log10_prefactor_per_s": 12.2, "log10_rate_once_there_per_s": -4.1, "log10_rate_at_1_bar_per_s": -10.4, "its_range_over_the_methods": [-12.6, -10.3], "free_energy_of_reaction_eV": -0.41}, "900 °C": {"log10_prefactor_per_s": 12.0, "log10_rate_once_there_per_s": 2.7, "log10_rate_at_1_bar_per_s": -3.7, "its_range_over_the_methods": [-5.0, -3.7], "free_energy_of_reaction_eV": -0.27}}}}], "run_times": ["r²SCAN+rVV10 relaxation of the film alone, in VASP, 3 runs (144 atoms): 359 to 637 s each on 16 vCPUs (AMD EPYC, Intel Xeon).", "a search for the reaction's paths with the learned potential PET-MAD and D3(BJ), 3 runs (147 atoms): 4,146 to 5,384 s each on 8 vCPUs (AMD EPYC).", "r²SCAN+rVV10 search for the saddle and its two sides, in VASP, with the learned potential PET-MAD choosing the steps, 6 runs (147 atoms): 2,798 to 4,164 s each on 16 vCPUs (AMD EPYC, Intel Xeon).", "r²SCAN+rVV10 relaxation of the products, in VASP, with the learned potential PET-MAD choosing the steps, 12 runs (142 atoms): 175 to 607 s each on 16 vCPUs (AMD EPYC, Intel Xeon).", "single points in r²SCAN+rVV10, then rev-vdW-DF2, then r²SCAN, then PBE0-D3(BJ), in VASP, 23 runs (3 to 147 atoms): 166 to 4,424 s each on 16 vCPUs (AMD EPYC, Intel Xeon).", "r²SCAN+rVV10 vibrations of the reacting atoms, by finite differences, in VASP, 24 runs (142 to 147 atoms): 747 to 3,073 s each on 16 vCPUs (AMD EPYC, Intel Xeon).", "r²SCAN+rVV10 single points with no spin, opposed spins and as a triplet, in VASP, 12 runs (142 to 147 atoms): 446 to 3,119 s each on 16 vCPUs (AMD EPYC, Intel Xeon).", "r²SCAN+rVV10 relaxation of the film once the gas is taken out, in VASP, with the learned potential PET-MAD choosing the steps, 6 runs (144 atoms): 330 to 711 s each on 16 vCPUs (AMD EPYC, Intel Xeon).", "r²SCAN+rVV10 relaxation and vibrations of the free gas, in VASP, 2 runs (3 to 5 atoms): 383 to 632 s each on 16 vCPUs (AMD EPYC, Intel Xeon)."]}